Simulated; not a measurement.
{"formula": "NiPd12In3", "space_group": "P4/mmm", "property": "magnetic ground state among collinear orders", "method": {"name": "r²SCAN", "program": "dft", "known_error": "On metals of V to Ni other than oxides and halides in our tests, it told rightly whether a magnet has a net moment or is an antiferromagnet in 82 of 96, made strong magnets' net moments 14% too large on average, and gave moments to 13 of 22 that have no magnetic order. Its competing phases and elements may have used any of our builds. Put on one zero, their energies agreed within 0.13 meV per atom in nine of ten, but about one magnetic run in fifty ended in another state."}, "notes": ["The moments are spins alone, and a site's is that within a sphere whose radius is about 0.4 of its atom's shortest bond.", "Plain r²SCAN's moments in the antiferromagnetic metals that we tested were about right where the measured ones are large, but 1 to 2 μB too high where those are about 2 μB or less. Plain r²SCAN also gives moments, small or large, to many metals that have no magnetic order."], "caution": "Some of these results are doubtful; see the notes after them.", "values": {"magnetic_order": "antiferromagnetic", "kind_of_order_is_decided_in_this_method": false, "net_moment_μB_per_formula_unit": 0.0, "site_moments_μB": {"Ni": [1.11, -1.11]}, "list_of_orders": [{"order": "the ground state's order (spins opposed in half of the Ni–Ni pairs at 3.98 Å and all at 15.67 Å)", "energy_meV_per_magnetic_atom": -10.2}, {"order": "spins opposed in half of the Ni–Ni pairs at 3.98 Å and none at 15.67 Å", "energy_meV_per_magnetic_atom": -8.7}, {"order": "spins opposed in none of the Ni–Ni pairs at 3.98 Å and all at 15.67 Å", "energy_meV_per_magnetic_atom": -3.0}, {"order": "spins opposed in all of the Ni–Ni pairs at 3.98 Å and none at 15.67 Å", "energy_meV_per_magnetic_atom": -0.5}, {"order": "parallel spins", "energy_meV_per_magnetic_atom": 0}]}, "structure": {"cell": {"a": 3.976, "c": 15.688}, "sites": [["Ni", "1a", 0, 0, 0], ["Pd", "1c", 0.5, 0.5, 0], ["Pd", "1d", 0.5, 0.5, 0.5], ["Pd", "2h", 0.5, 0.5, 0.2423], ["Pd", "4i", 0, 0.5, 0.1155], ["Pd", "4i", 0, 0.5, 0.3713], ["In", "1b", 0, 0, 0.5], ["In", "2g", 0, 0, 0.2443]], "relaxed_in": "r²SCAN", "starting_structure": "a calculated one from the Alexandria database"}, "ground_state": {"method": "r²SCAN", "program": "dft", "energy_above_hull_meV_per_atom": 45}, "notes_on_the_results": {"notes": ["By their coarse meshes of k-points, the list's energies can be several meV off.", "The magnetic order is undecided, since the lowest states are too close to rank with confidence. One of them has a net moment of 1.6 μB per formula unit, and the values are for another. Spins are opposed in half of the Ni–Ni pairs at 3.98 Å and in all at 5.62 Å. The spins form alternating (101) layers, 3.9 Å apart.", "This is the lowest state found from seven collinear starts. The list's distances and energies, per Ni, are from rougher runs with fewer k-points, on the structure to which parallel spins first relaxed. With the two compared states relaxed and with the full k-points, this state lies 1.7 meV per Ni below parallel spins. The list leaves out further states, from +0.7 up.", "Parallel spins gain 6.7 meV per Ni by a distortion that changes the crystal's symmetry, to which an opposed order led, and the comparison allows for that.", "In its magnetic order, a distortion strains the crystal by up to 0.3% and shifts atoms by up to 0.01 Å, which is averaged out in the structure that is given."]}}